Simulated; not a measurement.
{"formula": "Sr2MgUO6", "space_group": "P2_1/c", "property": "point defect", "of": {"defect": "Mg on Sr's site"}, "method": {"name": "r²SCAN supercell at one k-point, searched from several starting structures in PBEsol, corrected for its size, and set against HSE06's band edges", "program": "VASP 6.6.1, with our DFT code for the band edges and the permittivity, and pydefect 0.10.1 for the correction"}, "notes": ["Charges from +2 to −2 were calculated, in a supercell of 80 atoms whose images lie 11.6 Å apart. There, at one mean-value k-point, away from Γ, VASP relaxed 19 defect structures with PBEsol, and then, with r²SCAN, the best at each charge that the defect held. A relaxation stops, often at its first step in the second functional, once it is predicted to gain under 4 meV more in the first or 8 meV in the second, and that gain is counted. One that runs out of steps may have up to 50 meV left. The size correction (after Kumagai and Oba) uses a static permittivity of 13.3 to 14.7 by axis.", "The band edges are HSE06's, by our DFT code, 4.0 eV apart. Aligned by the mean electrostatic potential, HSE06's valence-band top lies 0.78 eV below r²SCAN's, and its conduction-band bottom 0.87 eV above r²SCAN's, whose gap is 2.38 eV with the supercell's settings. These values leave out spin–orbit coupling, which narrows the ground state's gap by 0.29 eV. Unless it is said below, a deep level stays put while those edges move, so its depth changes by that edge's shift.", "An electron that might trap itself beside it wasn't sought. This Mg has no valence electron left to give once the defect's charge is 0, so at +2 the further holes are on the host's atoms. Only the nearest neighbours are listed, so longer bonds may be left out.", "The remaining notes are on the crystal's structure and ground state.", "Where empty 5f levels set the gap, that in r²SCAN can be far narrower than a hybrid functional's, and we haven't tested it against measurement.", "With spin–orbit coupling a gap in r²SCAN is usually too narrow, so it needn't be nearer the real one than the gap without."], "caution": "Some of these results are doubtful; see the notes after them.", "values": {"stable_charges": null, "transition_levels": null, "formation_energy_with_fermi_level_at_valence_band_top_eV": null, "formation_energy_with_fermi_level_in_mid_gap_eV": null}, "structure": {"cell": {"a": 5.789, "b": 5.823, "c": 10.009, "beta": 125.16}, "sites": [["Sr", "4e", 0.2412, 0.0332, 0.7487], ["Mg", "2a", 0, 0, 0], ["U", "2d", 0.5, 0, 0.5], ["O", "4e", 0.1779, 0.2122, 0.462], ["O", "4e", 0.2468, 0.7167, 0.4592], ["O", "4e", 0.3268, 0.0186, 0.2518]], "relaxed_in": "r²SCAN", "starting_structure": "a calculated one from the Materials Project"}, "ground_state": {"method": "r²SCAN", "program": "our DFT code", "energy_above_hull_meV_per_atom": 9, "magnetic_order": "none"}, "notes_on_the_results": {"notes": ["The defect's levels aren't settled, since at a charge of −1 and −2 a run didn't finish or didn't settle.", "The study goes on without counting those runs of the defect, so none of the numbers below is settled. That leaves no calculated state at a charge of −2, though one there may be stable. It may lie far lower, so any formation energy below may be far too high, and any charge beyond those that were calculated is a guess. As the Fermi level rises through the gap, the defect's charge goes from +2 to 0, then −1. (+2/0) isn't settled: at a charge of +1, its electron might trap itself in so polar a crystal, and no distortion that would trap it was calculated. Whatever that state's energy, the charges +2 and 0 cross 0.37 eV above the valence-band top and 3.66 eV below the conduction-band bottom. The charge of 0 may not be stable at all, since the state at a charge of +1 may lie lower. (0/−1) lies 3.12 eV above the valence-band top and 0.91 eV below the conduction-band bottom.", "At a charge of 0, it has 4 O at 2.01 to 2.11 Å, where Sr had 8 O at 2.52 to 2.91 Å (of which 5 O are now 3.36 to 3.73 Å away), and lies 1.0 Å off the site. At a charge of −1, with one unpaired electron and 61% of the atoms' spin on one U, it has 4 O at 2.00 to 2.09 Å, where Sr had 8 O at 2.52 to 2.91 Å (of which 5 O are now 3.40 to 3.76 Å away), and lies 1.0 Å off the site. At a charge of +2, it has 7 O at 2.08 to 3.00 Å, where Sr had 8 O at 2.52 to 2.91 Å (of which 2 O are now 3.26 to 3.41 Å away), and lies 0.8 Å off the site, and one O atom has moved 1.7 Å towards the defect's site, and two O have formed a bond of 1.48 Å.", "Formation energy, not settled: 1.51 eV with the Fermi level in mid-gap (0.77 eV at the valence-band top and 0.60 eV at the conduction-band bottom), under the conditions of growth that favour the defect most, with chemical potentials, counted from the elements at 0 K, of −4.85 eV for Mg and −5.40 eV for Sr, in equilibrium with solid MgO from the Materials Project, solid Sr₂UO₅ from the Materials Project and solid SrUO₄ from the Materials Project. Under the conditions that favour it least, it costs 0.24 eV more. These energies put the crystal 9 meV per atom above its competing phases of other formulas, which is within the functional's error, so it is taken as level with them, which narrows the chemical potentials' range or fixes them.", "At a charge of −1 the defect can capture a hole from the valence-band top, which frees 3.12 eV. Its luminescence isn't settled, since its levels aren't, so these numbers are only for information. The atoms then move, by 1.4 amu^½ Å in mass-weighted distance, and give 0.66 eV to phonons, so the emission peaks at 2.46 eV. Of that relaxation, 0.30 eV is the correction for the cell's size, mostly for the ions' polarisation beyond it. The motion and its forces are only those within the cell. By the forces that set off that motion, the phonons' mean energy is 76 meV, and so the Huang–Rhys factor is 8.7. That makes the band 0.53 eV wide at half its height in the cold, and 0.56 eV at 300 K. The two states' parabolas cross 2.3 eV up, which is the classical barrier to capture without light. Any error in HSE06's gap passes into these energies.", "At a charge of −1 and −2 at least one starting structure didn't settle, or rearranged the whole cell, and is left out. Much of the conduction-band bottom lies on U, whose 5f levels r²SCAN misplaces, so the defect's levels are less sure than usual.", "These further numbers aren't settled. A state at a charge of +1 isn't counted, since a carrier might trap itself more deeply. If it is counted, then by r²SCAN's own states, at +2, +1, 0 and −1, the metastable (+2/+1) lies 1.81 eV below the conduction-band bottom. At a charge of +1 the search for a trapped hole found one that is bound by 0.57 eV, but only 21% of it lies on its leading atom. The distortion that traps the hole costs 0.64 eV, so that its light would peak at 2.82 eV."], "on_the_method": {"known_error": "This sort of defect wasn't checked systematically, but donors' levels deeper than 0.1 eV were 0.4 eV from measured ones on average, and anion vacancies' 0.6 eV; formation energies were 0.5 eV off for Schottky and Frenkel pairs, nearly all in halides, and a like calculation of neutral oxygen vacancies was 0.8 eV off."}}, "run_times": {"this_property": ["Our DFT code, r²SCAN single point (20 atoms, 36 k-points): 13 s on 4 vCPUs (AMD EPYC).", "Our DFT code, HSE06 single point with band energies (20 atoms, 36 k-points, bands at 5 k-points): 2.4 min on 16 vCPUs (AMD EPYC).", "Our DFT code, r²SCAN single point with band energies (20 atoms, 64 k-points, bands at 4 k-points): 20 s on 4 vCPUs (Intel Xeon 6975P-C).", "Our DFT code, r²SCAN DFPT Γ-point phonons, permittivity and Born charges with their ground state (20 atoms, 60 k-points, 96-point k-mesh for the field's response in a reduced basis): 82 min on 4 vCPUs (Intel Xeon Platinum 8259CL).", "pydefect, finite-size charge corrections, 27 runs: 2 to 5 s each on 4 vCPUs, summing to 67 s.", "Its runs, timed or not, include those on the perfect crystal, and any on an element, but not those behind its hull of competing phases."]}}